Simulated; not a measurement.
{"formula": "SrZn2F6", "space_group": "C2/m", "property": "effective masses", "method": {"name": "r²SCAN without spin–orbit coupling or phonons, as the bare bands' conductivity masses, averaged over each edge's carriers at 300 K", "program": "The DFT code and BoltzTraP2 26.3.1", "known_error": "We have no test on bands as narrow as its holes', whose masses depend strongly on the functional, and whose real carriers often hop as small polarons, while in our tests the electrons' masses of 12 semiconductors were 8% off HSE06's."}, "notes": ["A carrier's mass is the harmonic mean over directions.", "The distance to the next band is the least at one k-point, among the states within 0.1 eV of the edge.", "Values are capped at 50 mₑ. A heavier mass is only rough, and the interpolation's noise can make it far too light.", "Coordinates of k are in the reciprocal axes of the conventional cell.", "The remaining notes are on the crystal's structure and ground state.", "The gap of a halide in r²SCAN is typically 25 to 35% too narrow, by our tests."], "caution": "The crystal's structure or ground state is in some doubt; see the notes after the results.", "structure": {"cell": {"a": 10.188, "b": 4.01, "c": 7.389, "beta": 119.24}, "sites": [["Sr", "2a", 0, 0, 0], ["Zn", "4i", 0.1731, 0, 0.5931], ["F", "4i", 0.0175, 0, 0.6844], ["F", "4i", 0.2855, 0, 0.4154], ["F", "4i", 0.3422, 0, 0.877]], "relaxed_in": "r²SCAN", "starting_structure": "a calculated one from the Alexandria database"}, "values": {"electron_mass_mₑ": 0.56, "electron_masses_by_direction_mₑ": {"along a": 0.54, "along b": 0.55, "normal to the ab plane": 0.59}, "electron_density_of_states_mass_mₑ": 0.56, "effective_density_of_conduction_states_at_300_K_per_cm3": 1e+19, "conduction_bottom_at": "Γ", "distance_to_the_next_conduction_band_eV": 3.36, "hole_mass_mₑ": 7.3, "hole_masses_by_direction_mₑ": {"along b": 4.7, "at 15° from the normal to the bc plane": 5.3, "at 15° from c": "over 50"}, "hole_density_of_states_mass_mₑ": 14, "effective_density_of_valence_states_at_300_K_per_cm3": 1.3e+21, "valence_top_at": "near k = (0.02, 0.47, −0.49)", "distance_to_the_next_valence_band_eV": 0.0}, "ground_state": {"method": "r²SCAN", "program": "dft", "energy_above_hull_meV_per_atom": 28, "magnetic_order": "none"}, "notes_on_the_results": {"notes": ["Holes, whose edge lies at a point near k = (0.02, 0.47, −0.49): 4.65 mₑ along b, 5.33 at 15° from the normal to the bc plane and 120 at 15° from c, with a harmonic mean of 7.30. Their density-of-states mass, with all bands and valleys, is 13.8 mₑ. At the edge's own wavevector, the next band lies 0.19 eV lower. Among the states within 0.1 eV of the edge, that vertical distance falls to zero.", "The remaining notes are on the crystal's structure and ground state.", "Another structure of this formula, one from Alexandria in space group P-31m, lies 16 meV per atom below the crystal."]}, "run_times": {"this_property": ["r²SCAN single point with band energies, 3 runs (9 atoms, 72 k-points): from 5 s (bands at 1 k-point) to 12 s (bands at 116 k-points) on 4 vCPUs (AMD EPYC), summing to 28 s.", "r²SCAN single point with band energies, 3 runs (9 atoms, 72 k-points): from 6 s (bands at 303 k-points) to 8 s (bands at 320 k-points) on 16 vCPUs (AMD EPYC), summing to 21 s.", "BoltzTraP2, band interpolation and Boltzmann transport (9 atoms, 4 bands, 507 irreducible k-points): 8 s on 4 vCPUs (AMD EPYC).", "Together these used 8.0 vCPU-minutes."]}}